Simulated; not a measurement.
{"material": "amorphous Ge₄₀Te₄₂Se₁₈", "nominal_atomic_percent": {"Ge": 40.0, "Se": 18.0, "Te": 42.0}, "how_its_cells_were_made": "A learned potential (a NEP) cooled 6 melts of about 100 atoms (starting temperature 1200 K) at 0.7 to 2.1 K/ps, under 0.3 GPa, and another, PET-MAD, annealed them. VASP, in r²SCAN+rVV10 without spin, then relaxed each glass's atoms and volume at 0 K. The melts were cooled under a load, which was chosen to bring six trial glasses near their measured densities. So fast a quench leaves more disorder than a real glass has, and the composition may really crystallise or unmix.", "cell": "Number 3 of 6. One cell's values scatter about the glass's.", "atoms_in_the_cell": {"Ge": 40, "Se": 18, "Te": 42}, "structure": {"method": "A learned potential's quench, last relaxed in r²SCAN+rVV10 by our DFT code.", "cubic_cell_side_angstrom": 14.489, "positions_angstrom": {"Ge": [[2.58, 8.4, 0.06], [4.91, 13.1, 2.52], [7.43, 13.1, 9.2], [10.59, 4.14, 11.19], [0.2, 7.66, 3.07], [3.57, 13.85, 13.92], [3.21, 8.14, 7.84], [12.61, 2.25, 12.87], [11.1, 14.23, 8.51], [1.62, 0.39, 4.81], [13.14, 12.1, 12.36], [1.15, 10.32, 0.8], [1.68, 12.99, 8.47], [1.44, 11.33, 3.13], [1.2, 2.41, 7.36], [9.4, 6.18, 8.47], [0.45, 9.88, 10.05], [0.96, 4.12, 1.39], [4.78, 0.68, 10.31], [4.05, 1.81, 13.82], [10.07, 2.53, 2.05], [3.94, 5.41, 12.53], [6.11, 9.27, 1.79], [13.2, 5.35, 7.34], [8.19, 2.58, 9.2], [8.8, 14.02, 3.0], [10.14, 10.82, 8.01], [13.35, 6.64, 13.32], [8.46, 10.05, 1.38], [13.23, 6.71, 4.98], [11.86, 3.4, 0.47], [13.51, 3.11, 3.89], [13.55, 10.83, 5.69], [10.66, 7.05, 13.56], [7.61, 6.15, 1.21], [5.75, 5.98, 7.47], [6.57, 9.54, 8.63], [3.71, 11.68, 9.46], [11.95, 10.27, 2.41], [6.67, 1.82, 1.45]], "Se": [[10.64, 1.67, 11.71], [10.35, 1.08, 4.0], [1.03, 4.34, 3.91], [13.06, 5.39, 1.06], [3.17, 13.85, 11.53], [6.51, 7.36, 3.12], [3.04, 1.98, 5.92], [14.07, 0.56, 13.37], [2.65, 9.99, 10.92], [14.15, 11.97, 9.27], [7.76, 11.42, 7.33], [9.87, 4.71, 13.62], [13.73, 8.85, 1.08], [0.97, 4.65, 8.08], [13.51, 12.05, 3.38], [4.36, 10.25, 7.41], [1.19, 9.3, 4.53], [0.8, 11.99, 13.68]], "Te": [[7.12, 0.56, 11.46], [7.98, 3.97, 2.87], [9.96, 7.85, 1.62], [9.31, 11.46, 3.52], [0.62, 8.39, 7.91], [9.64, 3.91, 7.14], [13.76, 1.63, 1.74], [3.86, 6.68, 5.79], [8.66, 0.53, 7.52], [1.71, 7.0, 12.53], [4.94, 5.06, 0.6], [5.08, 8.81, 13.94], [4.73, 10.68, 3.51], [11.53, 4.81, 4.21], [9.26, 11.01, 13.54], [6.41, 2.93, 13.28], [6.05, 13.13, 0.17], [13.73, 1.3, 5.9], [6.43, 0.12, 4.08], [12.91, 9.4, 11.57], [11.22, 12.64, 6.24], [3.73, 2.69, 1.83], [9.05, 0.55, 0.55], [11.78, 7.07, 9.02], [11.59, 12.06, 0.17], [2.06, 12.52, 5.89], [12.04, 3.02, 8.16], [13.37, 4.45, 11.57], [10.02, 12.43, 10.29], [7.92, 7.16, 6.53], [4.1, 3.2, 9.94], [6.04, 3.33, 7.57], [2.46, 6.67, 2.05], [5.01, 14.04, 8.01], [5.97, 11.15, 10.82], [2.34, 3.18, 12.37], [4.72, 7.03, 9.67], [0.97, 0.87, 9.42], [7.85, 5.84, 10.6], [2.41, 14.3, 2.23], [8.82, 8.17, 11.89], [11.63, 8.83, 5.11]]}}, "density": {"method": "The volume that VASP's r²SCAN+rVV10 gave after the learned potential's quench.", "known_error": "It was about 4% under the measured density in 32 chalcogenide glasses and films.", "g_per_cm3": 5.29}, "thermal_conductivity": {"method": "Calculated by the harmonic theory of Allen and Feldman, in r²SCAN+rVV10 without spin, by our plane-wave PAW DFT code. That relaxed the cell's atoms again at its volume, to 0.003 eV/Å, and found its force constants by perturbation theory, at 300 eV and Γ. They were interpolated to 4×4×4 wavevectors. The long-ranged forces of the Born charges are left out in this cell, where the filled and empty levels at that k-point, which may be a defect's, lie within 0.5 eV, and the levels there are smeared by 0.05 eV. A mode's diffusivity sums its couplings to the others by the heat flux, and we gave that sum's delta function a Gaussian's standard deviation of 0.33 meV, which is four spacings of the lower half of the modes. The modes have Bose–Einstein statistics, and the structure is frozen at every temperature. Anharmonicity, the long free paths of sound waves, any electrons' heat and a film's interfaces are left out.", "known_error": "It usually reads low, and it failed its check on changes. For about 35 chalcogenide glasses and films at room temperature, it gave a median of about 0.75 of the measured value, and 0.6 to 1.15 for eight in ten. Most bulk selenides read about 0.7, as did Ge₂Sb₂Te₅, the best-measured film, while one laboratory's films and two Te-rich glasses mostly read high. It followed the changes among bulk Ge–Ga–Se glasses, but among like tellurides it did worse than assuming none. Other temperatures are unchecked, and many such glasses soften or crystallise below 600 K.", "at_300_k_w_per_m_k": 0.15, "along_x_y_and_z_at_300_k_w_per_m_k": [0.163, 0.167, 0.12], "by_temperature_w_per_m_k": {"100 K": 0.139, "150 K": 0.146, "200 K": 0.148, "250 K": 0.149, "300 K": 0.15, "400 K": 0.151, "500 K": 0.151, "600 K": 0.151}}, "notes_on_the_results": {"remarks": ["1 of the 6 melts showed Bragg peaks at first, and ended amorphous only when cooled again, faster."]}, "run_times": ["r²SCAN+rVV10 relaxation, perturbation theory and Allen–Feldman sums in our DFT code (100 atoms): 933 s on 16 vCPUs (AMD EPYC)."]}